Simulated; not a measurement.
{"formula": "CeIrSn", "space_group": "P-62m", "property": "a calculation that gave no result", "of": {"calculation": "the spins' linear response", "settings": {"transition": "Néel", "functional": "r2SCAN"}}, "method": {"name": "the spins' linear response, for the crystal as relaxed in r²SCAN", "program": "dft"}, "notes": ["The remaining notes are on the crystal's structure and ground state.", "r²SCAN leaves the 4f electron of trivalent Ce at the Fermi level, which can make an insulator a metal. A partly filled 4f shell has several states in r²SCAN, and a calculation can end in one that is up to 0.1 eV per atom above the lowest.", "r²SCAN can give a metal moments that are too large, or that the real one lacks, and can choose the wrong order."], "caution": "The crystal's structure or ground state is in some doubt; see the notes after the results.", "structure": {"cell": {"a": 7.466, "c": 4.075}, "sites": [["Ce", "3f", 0.414, 0, 0], ["Ir", "1a", 0, 0, 0], ["Ir", "2d", "1/3", "2/3", 0.5], ["Sn", "3g", 0.7483, 0, 0.5]], "relaxed_in": "r²SCAN", "starting_structure": "a calculated one from the Materials Project"}, "ground_state": {"method": "r²SCAN", "program": "dft", "energy_above_hull_meV_per_atom": 0, "magnetic_order": "antiferromagnetic", "kind_of_order_is_decided_in_this_method": false}, "notes_on_the_results": {"notes": ["The calculation in r²SCAN gave no ordering temperature. The response couldn't be completed, as happens where a moment dies on the finer mesh or the state is unstable, so there are no values.", "The remaining notes are on the crystal's structure and ground state.", "Learned potentials relaxed some other structures of this formula and put them higher, and DFT didn't calculate them, so one may still be lower.", "The magnetic order is undecided, since the states that were compared may fill their orbitals differently.", "In its magnetic order, a distortion shifts atoms by up to 0.06 Å, which is averaged out in the structure that is given."]}, "run_times": {"this_calculation": ["r²SCAN single point (18 atoms, 48 k-points, spin-polarised, light settings): 89 s on 4 vCPUs (AMD EPYC).", "r²SCAN single point with exchange couplings, stopped by an error (18 atoms, 240 k-points, spin-polarised): 26 min on 32 vCPUs (AMD EPYC).", "Together these used 14 vCPU-hours."]}}